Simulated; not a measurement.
{"formula": "MgV3O8", "space_group": "Cm", "property": "infrared spectrum", "method": {"name": "r²SCAN+U (U = 1 eV on V), from the harmonic vibrations at Γ and the Born charges, with those charges from Berry phases, and with the electronic permittivity in HSE06", "program": "dft", "known_error": "In our tests of r²SCAN on 200 measured infrared and Raman lines of 41 crystals, half of the frequencies were within 1.6% and nine in ten within 7%, soft ones worst, but no intensity was compared with a measurement; none of those tests was on a magnet."}, "notes": ["In our tests HSE06's electronic permittivity was 5% below the measured one in MnO, and 7 to 25% below PBEsol+U's in four oxides.", "By symmetry, the optical modes are 22A′ + 11A″, seen in both Raman and infrared spectra.", "Only a few kinds of bond are examined in naming a mode's motion, so it may also stretch others.", "The lines are at their harmonic, transverse frequencies, and a negative one is imaginary. Stability away from Γ wasn't calculated. Intensities are areas, averaged over directions and for a mole of the formula as it's written. A relative one has the largest as 100. Brackets give the direction of the field that is absorbed. Only the main shares of the kinetic energy are given.", "The remaining notes are on the crystal's structure and ground state.", "r²SCAN+U can choose the wrong magnetic order, or give one to a crystal that really has none.", "A U can give moments to a compound with one d electron that really has none, as it does the metal SrVO₃, and VO₂, whose ions really pair."], "caution": "Some of these results are doubtful; see the notes after them.", "values": {"infrared_active_lines": 33, "strongest_line_cm-1": null, "as_calculated_for_the_unstable_structure": {"strongest_line_cm-1": null, "its_intensity_km_per_mol": null, "total_intensity_km_per_mol": 23182, "highest_polar_longitudinal_frequency_cm-1": 1070, "lines": [{"frequency_cm-1": -343, "symmetry": "A″ (∥ b)", "relative_intensity": 100, "raman_active": true, "kinetic_energy": "V 64%, O 35%", "motion": "stretches V–O"}, {"frequency_cm-1": 140, "symmetry": "A′ (⊥ b)", "relative_intensity": 15, "raman_active": true, "kinetic_energy": "V 70%, O 26%"}, {"frequency_cm-1": 140, "symmetry": "A″ (∥ b)", "relative_intensity": 6, "raman_active": true, "kinetic_energy": "V 63%, O 29%"}, {"frequency_cm-1": 152, "symmetry": "A′ (⊥ b)", "relative_intensity": 5, "raman_active": true, "kinetic_energy": "O 65%, V 28%"}, {"frequency_cm-1": 182, "symmetry": "A′ (⊥ b)", "relative_intensity": 0, "raman_active": true, "kinetic_energy": "O 56%, V 33%"}, {"frequency_cm-1": 210, "symmetry": "A″ (∥ b)", "relative_intensity": 0, "raman_active": true, "kinetic_energy": "V 60%, O 39%"}, {"frequency_cm-1": 212, "symmetry": "A′ (⊥ b)", "relative_intensity": 14, "raman_active": true, "kinetic_energy": "O 78%, V 20%"}, {"frequency_cm-1": 237, "symmetry": "A″ (∥ b)", "relative_intensity": 0, "raman_active": true, "kinetic_energy": "O 89%"}, {"frequency_cm-1": 247, "symmetry": "A′ (⊥ b)", "relative_intensity": 31, "raman_active": true, "kinetic_energy": "O 73%, V 23%"}, {"frequency_cm-1": 279, "symmetry": "A′ (⊥ b)", "relative_intensity": 2, "raman_active": true, "kinetic_energy": "O 92%"}, {"frequency_cm-1": 289, "symmetry": "A″ (∥ b)", "relative_intensity": 4, "raman_active": true, "kinetic_energy": "O 59%, Mg 40%"}, {"frequency_cm-1": 292, "symmetry": "A″ (∥ b)", "relative_intensity": 0, "raman_active": true, "kinetic_energy": "O 82%"}, {"frequency_cm-1": 297, "symmetry": "A″ (∥ b)", "relative_intensity": 9, "raman_active": true, "kinetic_energy": "O 81%, V 19%"}, {"frequency_cm-1": 304, "symmetry": "A′ (⊥ b)", "relative_intensity": 0, "raman_active": true, "kinetic_energy": "O 79%, V 15%"}, {"frequency_cm-1": 329, "symmetry": "A′ (⊥ b)", "relative_intensity": 14, "raman_active": true, "kinetic_energy": "O 49%, Mg 45%"}, {"frequency_cm-1": 357, "symmetry": "A′ (⊥ b)", "relative_intensity": 3, "raman_active": true, "kinetic_energy": "O 44%, V 34%, Mg 23%"}, {"frequency_cm-1": 378, "symmetry": "A′ (⊥ b)", "relative_intensity": 6, "raman_active": true, "kinetic_energy": "O 46%, Mg 37%, V 17%"}, {"frequency_cm-1": 384, "symmetry": "A′ (⊥ b)", "relative_intensity": 9, "raman_active": true, "kinetic_energy": "O 63%, V 21%, Mg 16%"}, {"frequency_cm-1": 389, "symmetry": "A′ (⊥ b)", "relative_intensity": 7, "raman_active": true, "kinetic_energy": "O 69%, V 24%"}, {"frequency_cm-1": 424, "symmetry": "A′ (⊥ b)", "relative_intensity": 7, "raman_active": true, "kinetic_energy": "O 61%, V 33%"}, {"frequency_cm-1": 444, "symmetry": "A″ (∥ b)", "relative_intensity": 8, "raman_active": true, "kinetic_energy": "O 80%", "motion": "stretches V–O"}, {"frequency_cm-1": 474, "symmetry": "A′ (⊥ b)", "relative_intensity": 12, "raman_active": true, "kinetic_energy": "O 71%, V 24%"}, {"frequency_cm-1": 479, "symmetry": "A″ (∥ b)", "relative_intensity": 57, "raman_active": true, "kinetic_energy": "O 85%", "motion": "stretches V–O"}, {"frequency_cm-1": 482, "symmetry": "A′ (⊥ b)", "relative_intensity": 6, "raman_active": true, "kinetic_energy": "O 88%"}, {"frequency_cm-1": 485, "symmetry": "A′ (⊥ b)", "relative_intensity": 5, "raman_active": true, "kinetic_energy": "O 69%, V 29%"}, {"frequency_cm-1": 522, "symmetry": "A′ (⊥ b)", "relative_intensity": 6, "raman_active": true, "kinetic_energy": "O 86%"}, {"frequency_cm-1": 530, "symmetry": "A′ (⊥ b)", "relative_intensity": 6, "raman_active": true, "kinetic_energy": "O 63%, V 36%"}, {"frequency_cm-1": 651, "symmetry": "A″ (∥ b)", "relative_intensity": 0, "raman_active": true, "kinetic_energy": "O 89%", "motion": "stretches V–O"}, {"frequency_cm-1": 698, "symmetry": "A″ (∥ b)", "relative_intensity": 0, "raman_active": true, "kinetic_energy": "O 89%", "motion": "stretches V–O"}, {"frequency_cm-1": 732, "symmetry": "A′ (⊥ b)", "relative_intensity": 31, "raman_active": true, "kinetic_energy": "O 91%", "motion": "stretches V–O"}, {"frequency_cm-1": 763, "symmetry": "A′ (⊥ b)", "relative_intensity": 3, "raman_active": true, "kinetic_energy": "O 83%, V 17%", "motion": "stretches V–O"}, {"frequency_cm-1": 891, "symmetry": "A′ (⊥ b)", "relative_intensity": 13, "raman_active": true, "kinetic_energy": "O 85%", "motion": "stretches V–O"}, {"frequency_cm-1": 1019, "symmetry": "A′ (⊥ b)", "relative_intensity": 12, "raman_active": true, "kinetic_energy": "O 80%, V 20%", "motion": "stretches V–O"}]}}, "structure": {"cell": {"a": 12.037, "b": 3.695, "c": 6.428, "beta": 106.34}, "sites": [["Mg", "2a", 0, 0, 0], ["V", "2a", 0.106, 0, 0.581], ["V", "2a", 0.304, 0, 0.0301], ["V", "2a", 0.409, 0, 0.6057], ["O", "2a", 0.0718, 0, 0.3203], ["O", "2a", 0.1598, 0, 0.9578], ["O", "2a", 0.2557, 0, 0.6601], ["O", "2a", 0.3478, 0, 0.3221], ["O", "2a", 0.4465, 0, 0.9318], ["O", "2a", 0.573, 0, 0.6205], ["O", "2a", 0.826, 0, 0.0238], ["O", "2a", 0.9505, 0, 0.6477]], "relaxed_in": "r²SCAN+U (U = 1 eV on V)", "starting_structure": "a calculated one from the Alexandria database"}, "ground_state": {"method": "r²SCAN+U", "program": "dft", "energy_above_hull_meV_per_atom": 66, "magnetic_order": "ferromagnetic", "kind_of_order_is_decided_in_this_method": false}, "notes_on_the_results": {"notes": ["The mode at 343i cm⁻¹ would give the strongest line if its frequency were real. No line or strength counts as a value, since the structure is unstable.", "The Born charges, as means over directions and each element's atoms, are 2.43 for Mg, 6.05 for V and −2.57 for O. A line's dipole needn't follow from the mean Born charges, since their principal values run from 1.77 to 2.95 for Mg, from 3.03 to 10.75 for V and from −8.28 to −0.71 for O.", "An imaginary frequency means that in r²SCAN+U the crystal would distort along that vibration. Moving the atoms along the vibration at 343i cm⁻¹ would lower the space group to P1.", "The remaining notes are on the crystal's structure and ground state.", "Another structure of this formula, one from the Materials Project in space group P2_1/c, lies 63 meV per atom below the crystal.", "The magnetic order is undecided, since the lowest states are too close to rank with confidence."]}, "run_times": {"this_property": ["r²SCAN+U finite-difference Γ-point phonons with their ground state (12 atoms, 160 k-points, spin-polarised): 15 min on 16 vCPUs (Intel Xeon).", "r²SCAN+U single point with Berry-phase polarisation, 49 runs (12 atoms, 600 k-points, spin-polarised): 24 s to 2.8 min each on 16 vCPUs, summing to 48 min.", "HSE06 single point (12 atoms, 72 k-points, spin-polarised): 4.9 min on 16 vCPUs (Intel Xeon).", "HSE06 DFPT permittivity and Born charges with their ground state (12 atoms, 72 k-points, further k-points of its own for the field's response, spin-polarised): 9.7 min on 32 vCPUs (Intel Xeon).", "Together these used 23 vCPU-hours."]}}